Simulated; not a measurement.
{"formula": "AcSbO4", "space_group": "P2_1/c", "property": "electric field gradients and quadrupole couplings", "method": {"name": "r²SCAN", "program": "dft", "known_error": "In our tests on 74 crystals, 83 quadrupole couplings of various elements lay typically 10% from the measured ones, and within 25% four times in five, though small ones can be far off."}, "notes": ["The gradients are for atoms at rest. Vzz is the tensor's principal value of largest size. A coupling is the size of eQVzz/h, for the isotope's tabulated quadrupole moment Q (Stone, IAEA, INDC(NDS)-0833, 2021). A site's number counts its element's sites in the structure's order.", "Spin–orbit coupling is left out, which can move the gradients at and beside Sb. In our tests it moved some heavy elements' by next to nothing, and Bi's in Bi₂Se₃ by over half.", "We haven't compared a gradient at Ac with measurement, so the known error doesn't cover it.", "The remaining notes are on the crystal's structure and ground state.", "The gap in r²SCAN is typically 20 to 30% too narrow, by our tests."], "caution": "Some of these results are doubtful; see the notes after them.", "structure": {"cell": {"a": 5.59, "b": 5.104, "c": 13.896, "beta": 109.29}, "sites": [["Ac", "4e", 0.1526, 0.1872, 0.1615], ["Sb", "4e", 0.4152, 0.2485, 0.4317], ["O", "4e", 0.0849, 0.1343, 0.3396], ["O", "4e", 0.2644, 0.5619, 0.478], ["O", "4e", 0.3765, 0.0721, 0.5574], ["O", "4e", 0.4812, 0.1086, 0.8144]], "relaxed_in": "r²SCAN", "starting_structure": "a guess, made by putting other elements into another crystal's structure, and relaxing or resizing it with learned potentials"}, "values": {"sites": {"Ac": {"Vzz_1e21_V_per_m2": 21.7, "asymmetry": 0.96}, "Sb": {"Vzz_1e21_V_per_m2": 4.15, "asymmetry": 0.92, "Vzz_axis": "towards a neighbouring O", "isotope": "121Sb", "quadrupole_coupling_size_MHz": 54.5, "highest_NQR_line_MHz": 14.6}, "O1": {"Vzz_1e21_V_per_m2": 8.53, "asymmetry": 0.29, "isotope": "17O", "quadrupole_coupling_size_MHz": 5.28, "highest_NQR_line_MHz": 1.56}, "O2": {"Vzz_1e21_V_per_m2": -7.07, "asymmetry": 0.9, "isotope": "17O", "quadrupole_coupling_size_MHz": 4.37, "highest_NQR_line_MHz": 1.18}, "O3": {"Vzz_1e21_V_per_m2": -7.89, "asymmetry": 0.85, "isotope": "17O", "quadrupole_coupling_size_MHz": 4.88, "highest_NQR_line_MHz": 1.32}, "O4": {"Vzz_1e21_V_per_m2": 9.02, "asymmetry": 0.13, "isotope": "17O", "quadrupole_coupling_size_MHz": 5.59, "highest_NQR_line_MHz": 1.67}}}, "ground_state": {"method": "r²SCAN", "program": "dft", "energy_above_hull_meV_per_atom": 0, "magnetic_order": "none"}, "notes_on_the_results": {"notes": ["By Löwdin's projections, Sb's p orbital along the axis of Vzz holds 0.59 electrons, and the two across it 0.59 each on average. These counts move charge from anions to cations, so they compare only between sites with like neighbours, and to about 0.03 electron. In our tests an imbalance of under 0.2 electron followed the gradient poorly.", "Where the asymmetry is near 1, Vzz's sign and axis say little.", "The remaining notes are on the crystal's structure and ground state.", "Learned potentials relaxed some other structures of this formula and put them higher, and DFT didn't calculate them, so one may still be lower."]}, "run_times": {"this_property": ["r²SCAN single point with electric field gradients (24 atoms, 100 k-points): 30 s on 16 vCPUs (Intel Xeon).", "r²SCAN single point (24 atoms, 100 k-points): 39 s on 16 vCPUs (Intel Xeon).", "Together these used 18 vCPU-minutes."]}}